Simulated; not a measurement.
{"formula": "BaLa4Se5", "space_group": "C2/m", "property": "optical response and colour of a metal", "method": {"name": "r²SCAN+rVV10", "program": "dft", "known_error": "In our tests on 21 metals, its reflectance near 633 nm missed the measured one by 4 percentage points in the median, but by 19 to 28 in copper, TiN and AuAl₂, and in an earlier test by 38 in VN."}, "notes": ["The spectrum is that of independent particles, without local fields or spin–orbit coupling. The free electrons' damping isn't calculated, but taken as 0.1 eV. The transitions between bands are smeared by 0.1 eV, and their lifetimes, which would smooth peaks and dips, are left out.", "A reflectance is a flat surface's at normal incidence, and the colour is that of its mirror reflection in daylight. They and ε are means over polarisations. The film is free-standing and has that mean ε, and the sunlight is AM1.5G. The sphere is far smaller than the wavelength, and a value for a range is a mean over photon energy. The dip is the lowest clear local minimum from 390 to 750 nm, and its place is only rough.", "r²SCAN+rVV10 misplaces the f levels of La, so the transitions from or to them are unreliable.", "The lowest plasmon is taken as the first energy at which ε₁ rises through zero with an ε₂ under 2, or under 5 if that zero is sharp. The strongest peak of energy loss can lie far higher. Over 8 eV ε₁ often grazes zero, so the plasmon can be many eV wide, and another zero could have counted. Its energy hasn't been tested against measurement."], "values": {"unscreened_plasma_energy_of_free_electrons_eV": 3.89, "least_unscreened_plasma_energy_over_polarisations_eV": 3.28, "polarisation_of_plasmon_and_onset": "in the direction in which the crystal conducts best", "lowest_plasmon_eV": 11.25, "interband_onset_eV": null, "reflectance_percent": {"450 nm": 9, "550 nm": 22, "633 nm": 19, "650 nm": 21}, "permittivity_at_633_nm": {"ε1": 0.56, "ε2": 2.8}, "dip_in_reflectance": {"wavelength_nm": 430, "reflectance_percent": 8}, "interband_ε2": {"0.5 eV": 44, "0.75 eV": 9.2, "1 eV": 3.9, "1.25 eV": 2.3, "1.5 eV": 1.9, "2 eV": 2.8, "3 eV": 1.1, "5 eV": 7.8}, "colour_CIELAB": {"L*": 52, "a*": -7, "b*": 24, "C*": 25}, "sunlight_absorbed_by_an_opaque_piece_percent": 50, "daylight_through_a_10_nm_film_percent": 72, "width_of_hyperbolic_range_eV": 0.0, "absorption_of_a_small_sphere_in_water_um2_per_um3": {"400 to 700 nm": 22, "700 to 1350 nm": 28}, "mean_interband_ε2_from_800_to_2500_nm": 7.8}, "structure": {"cell": {"a": 14.492, "b": 4.352, "c": 10.692, "beta": 119.53}, "sites": [["Ba", "2a", 0, 0, 0], ["La", "4i", 0.1996, 0, 0.7899], ["La", "4i", 0.4037, 0, 0.5992], ["Se", "2c", 0, 0, 0.5], ["Se", "4i", 0.202, 0, 0.3101], ["Se", "4i", 0.3902, 0, 0.1031]], "relaxed_in": "r²SCAN+rVV10", "starting_structure": "a calculated one from the Alexandria database"}, "ground_state": {"method": "r²SCAN+rVV10", "program": "dft", "energy_above_hull_meV_per_atom": 27, "magnetic_order": "none"}, "notes_on_the_results": {"notes": ["The free electrons' plasma energy is 3.89 eV (4.4 along b, 4.0 at 6° from a and 3.3 nearly perpendicular to the ab plane). The plasmon is given for light polarised in the direction in which the crystal conducts best. That polarisation's ε₁ first rises through zero at 1.86 eV, but with an ε₂ of 2.5 that is too damped to count as a plasmon. With such a loss a zero counts only if its width is under a fifth of its energy, and this one's width is 0.53 eV. The lowest zero that is sharp, or has little loss, is the plasmon at 11.25 eV.", "Up to 8 eV, the mean ε₂ of the transitions between bands has local peaks of 3.4 at 2.2 eV and 8.3 at 5.8 eV. For light polarised in the direction in which the crystal conducts best, the ε₂ of the transitions between bands is already over 1 at 0.3 eV, the lowest energy that is looked at, so no onset is given. But it falls under 1 higher up. Counting only energies below 5 eV, it stays there longest from 3.02 eV, and that stretch ends at 3.36 eV. A clear window, in which it stays under 1 just above the plasmon, is looked for only where the plasmon lies under 5 eV.", "At 633 nm, depending on the polarisation, the reflectance runs from 18 to 21%, a contrast of 4 points by the unrounded values.", "Between 0.5 and 5 eV, a small sphere of it in water absorbs with its most prominent peak at 1.59 eV, where its cross-section for each volume is 75 μm² per μm³ and ε is −3.3 + 2.1i for the polarisation that absorbs most. The sphere's plasmon needs ε₁ near −3.5 and a small ε₂.", "From 7.23 eV to 7.32 eV, ε₁ is negative for one polarisation and positive for another, and that is the widest of several such stretches. But to count as hyperbolic it has to be larger in size than ε₂ in both, and no such range is 0.05 eV wide. Within that stretch it comes nearest at 7.28 eV, where ε is −0.10 + 7.0i at 15° from c and 0.08 + 7.1i at 15° from a."]}, "run_times": {"this_property": ["r²SCAN+rVV10 single point with independent-particle optics (10 atoms, 216 k-points, 108-point k-mesh for the optics, 202 bands, k·p interpolation between the k-points): 83 s on 16 vCPUs (AMD EPYC)."]}}